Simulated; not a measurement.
{"formula": "Tl2CuUBr8", "space_group": "P2/m", "property": "effective masses", "method": {"name": "r²SCAN+U without spin–orbit coupling or phonons, as the bare bands' conductivity masses, averaged over each edge's carriers at 300 K", "program": "The DFT code and BoltzTraP2 26.3.1"}, "notes": ["A carrier's mass is the harmonic mean over directions.", "The distance to the next band is the least at one k-point, among the states within 0.1 eV of the edge.", "The moments are held in their order, which a real crystal may have lost at 300 K. Another order, even of nearly the same energy, can halve or double a heavy mass.", "Values are capped at 50 mₑ. A heavier mass is only rough, and the interpolation's noise can make it far too light.", "These masses can depend strongly on the U, and with the same U two codes differed by a quarter in one of our tests. Real carriers in such a crystal may hop as small polarons, which are left out.", "In reality an actinide's 5f bands are much changed by spin–orbit coupling and by correlation, which are left out, so the figures for any edge that is made of them are only a rough guide.", "The remaining notes are on the crystal's structure and ground state.", "r²SCAN binds monovalent Cu in halides too weakly against divalent Cu and the metal, by 0.3 to 0.5 eV for each Cu atom in our tests against measurement. So it makes the real CuCl, CuBr and CuI unstable, and halides with less Cu too stable.", "The ground state's moments on uranium are the spins alone, without the orbital moments that spin–orbit coupling brings. The real moments on uranium, and their order, may be quite different, or they may vanish.", "In our tests on UO₂, CeO₂ and CeF₃, the gap in r²SCAN+U was about 1 to 3 eV too narrow (against the measured gaps in Chen and Kaltsoyannis, J. Phys. Chem. C 126, 11426, 2022; Lukens et al., Chemical Science, 2023; and Itoh et al., Journal of Luminescence, 2009).", "r²SCAN+U can choose the wrong magnetic order, or give one to a crystal that really has none."], "caution": "Some of these results are doubtful; see the notes after them.", "structure": {"cell": {"a": 6.903, "b": 9.576, "c": 6.819, "beta": 96.48}, "sites": [["Tl", "2i", 0, 0.2243, 0], ["Cu", "1g", 0.5, 0, 0.5], ["U", "1h", 0.5, 0.5, 0.5], ["Br", "2m", 0.2098, 0, 0.3081], ["Br", "2n", 0.1499, 0.5, 0.2709], ["Br", "4o", 0.3727, 0.2926, 0.7246]], "relaxed_in": "r²SCAN+U (U = 1 eV on uranium)", "starting_structure": "a calculated one from the Alexandria database"}, "values": {"electron_mass_mₑ": 2.2, "electron_masses_by_direction_mₑ": {"along b": 0.79, "along a": 14, "normal to the ab plane": "over 50"}, "electron_density_of_states_mass_mₑ": 3.8, "effective_density_of_conduction_states_at_300_K_per_cm3": 1.8e+20, "distance_to_the_next_conduction_band_of_its_spin_eV": 0.36, "hole_mass_mₑ": 6.0, "hole_masses_by_direction_mₑ": {"along b": 2.2, "at 2° from [101]": 20, "at 3° from [10−1]": "over 50"}, "hole_density_of_states_mass_mₑ": 7.9, "effective_density_of_valence_states_at_300_K_per_cm3": 5.6e+20, "distance_to_the_next_valence_band_of_its_spin_eV": 0.0}, "ground_state": {"method": "r²SCAN+U", "program": "dft", "energy_above_hull_meV_per_atom": 95, "magnetic_order": "antiferromagnetic", "kind_of_order_is_decided_in_this_method": false}, "notes_on_the_results": {"notes": ["Electrons: 0.79 mₑ along b, 13.5 along a and 1800 normal to the ab plane, with a harmonic mean of 2.23. Their density-of-states mass, with all bands and valleys, is 3.79 mₑ. At the edge's own wavevector, the next band of its spin lies 0.46 eV higher. Among the states within 0.1 eV of the edge, that vertical distance falls to about 0.36 eV.", "Holes: 2.23 mₑ along b, 20.2 at 2° from [101] and 190 at 3° from [10−1], with a harmonic mean of 5.96. Their density-of-states mass, with all bands and valleys, is 7.93 mₑ. At the edge's own wavevector, the next band of its spin lies 0.19 eV lower. Among the states within 0.1 eV of the edge, that vertical distance falls to zero.", "HSE06 puts a band edge in another valley, so the masses may differ from these.", "The gap of these bands, 0.27 eV, is well under HSE06's, 1.28, so their edges may be other states than the real ones, or have other shapes.", "The magnetic cell is twice as large as the crystal's primitive cell. That folds the bands, so the next band can be the same one, brought from another wavevector.", "The remaining notes are on the crystal's structure and ground state.", "The magnetic order is undecided, since the lowest states are too close to rank with confidence."], "on_the_method": {"known_error": "We have no test on magnets or on bands as narrow as its holes', whose masses depend strongly on the functional and the U, and whose real carriers often hop as small polarons."}}, "run_times": {"this_property": ["r²SCAN+U single point with band energies, 6 runs (24 atoms, 48 k-points, spin-polarised): from 62 s (bands at 1 k-point) to 7.6 min (bands at 320 k-points) on 16 vCPUs, summing to 26 min.", "BoltzTraP2, band interpolation and Boltzmann transport (24 atoms, 18 bands, 423 irreducible k-points): 4 s on 4 vCPUs (Intel Xeon).", "Together these used 6.9 vCPU-hours."]}}